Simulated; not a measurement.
{"formula": "Y8IrIn2", "space_group": "C2/m", "property": "Bader charges", "method": {"name": "r²SCAN, with Bader's analysis of the density", "program": "our DFT code", "known_error": "In our tests on over 100 crystals, our DFT code's and VASP's mean charges of an element differed by 0.01 e in the median, and by about 0.3 e at most, in perchlorates, where our DFT code's match a calculation with all the electrons."}, "notes": ["Sites are numbered by element in the order of the structure's list, and are given only where an element's atoms differ by 0.05 e or more.", "A Bader charge is not an oxidation state: in a salt it's usually smaller, and in an alloy it also counts how the atoms share the space.", "Our own script averages the atoms' charges, and gives any maximum of the density on a bond between two like atoms of a non-metal or metalloid to those atoms.", "Electrons between the atoms, as in an electride, count as an atom's unless the density has a maximum there.", "The values leave out spin–orbit coupling."], "values": {"mean_charges_e": {"Y": 1.06, "Ir": -3.51, "In": -2.5}, "charges_of_unlike_sites_e": {"Y1": 1.02, "Y2": 1.08, "Y3": 1.14, "Y4": 1.02}, "mean_basin_volumes_Å3": {"Y": 22.5, "Ir": 43.9, "In": 44.5}}, "structure": {"cell": {"a": 19.136, "b": 5.131, "c": 6.701, "beta": 107.79}, "sites": [["Y", "4i", 0.0883, 0, 0.4397], ["Y", "4i", 0.1461, 0, 0.983], ["Y", "4i", 0.2854, 0, 0.6842], ["Y", "4i", 0.4804, 0, 0.2096], ["Ir", "2a", 0, 0, 0], ["In", "4i", 0.3211, 0, 0.2593]], "relaxed_in": "r²SCAN", "starting_structure": "a calculated one from the Alexandria database"}, "ground_state": {"method": "r²SCAN", "program": "our DFT code", "energy_above_hull_meV_per_atom": 86, "magnetic_order": "none"}, "run_times": {"this_property": ["Our DFT code, r²SCAN single point with Bader charges (11 atoms, 336 k-points): 21 s on 16 vCPUs (AMD EPYC)."]}}